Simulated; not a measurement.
{"formula": "HoN", "space_group": "Fm-3m", "property": "the band gap in LAK, TASK, mTASK or HLE17, semilocal stand-ins for a hybrid", "method": {"name": "a meta-GGA made for gaps, starting from the crystal as relaxed in r²SCAN", "program": "VASP 6.6.1", "settings": {"functional": "mTASK"}, "run_in": "mTASK", "in_general": "Each meta-GGA is self-consistent on the ground state's structure and magnetic order, without spin–orbit coupling. In our tests against measured gaps, mean errors for s–p semiconductors and wide-gap insulators were: TASK +0.1 and −0.5 eV, mTASK +0.4 and +0.5, LAK −0.2 and −2.4, HLE17 −0.3 and −1.7, and r²SCAN −0.6 and −2.5. All were low for oxides with empty d shells, and TASK averaged −0.7 in oxides and fluorides. VASP gives the levels, and our own scripts find the band edges. Any check in GPAW calls Libxc through a wrapper of our own for LAK and HLE17, and makes some of its PAW files afresh.", "caveats": ["Our PAW files hold the 4f electrons of Ho in the core, as those of a trivalent ion, so its 4f moments and levels are left out unless a method treats that shell by name."]}, "values": {"band_gap_in_mTASK_in_eV": 1.08, "excess_of_the_least_direct_gap_over_the_band_gap_in_mTASK_in_eV": 0.46}, "structure": {"cell": {"a": 4.85}, "sites": [["Ho", "4a", 0, 0, 0], ["N", "4b", 0.5, 0.5, 0.5]], "relaxed_in": "r²SCAN", "starting_structure": "a measured one from the Crystallography Open Database"}, "notes_on_the_results": {"notes": ["Band gap in mTASK, by VASP, on the structure that r²SCAN gave: 1.08 eV, indirect, from Γ to X. The least direct gap is 1.54 eV, at X.", "Band gap in r²SCAN itself, by our DFT code in the ground state: 0.41 eV, indirect, from Γ to X."]}, "run_times": {"this_calculation": ["VASP, mTASK ground state and band-edge search (2 atoms, 9×9×9 k-mesh): 17 s on 16 vCPUs (AMD EPYC)."]}}